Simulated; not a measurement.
{"formula": "Sr2SnGeN", "space_group": "P2_1/m", "property": "optical response and colour of a metal", "method": {"name": "r²SCAN+rVV10", "program": "dft", "known_error": "In our tests on 21 metals, its reflectance near 633 nm missed the measured one by 4 percentage points in the median, but by 19 to 28 in copper, TiN and AuAl₂, and in an earlier test by 38 in VN."}, "notes": ["The spectrum is that of independent particles, without local fields or spin–orbit coupling. The free electrons' damping isn't calculated, but taken as 0.1 eV. The transitions between bands are smeared by 0.1 eV, and their lifetimes, which would smooth peaks and dips, are left out.", "A reflectance is a flat surface's at normal incidence, and the colour is that of its mirror reflection in daylight. They and ε are means over polarisations. The film is free-standing and has that mean ε, and the sunlight is AM1.5G. The sphere is far smaller than the wavelength, and a value for a range is a mean over photon energy.", "The lowest plasmon is taken as the first energy at which ε₁ rises through zero with an ε₂ under 2, or under 5 if that zero is sharp. The strongest peak of energy loss can lie far higher."], "structure": {"cell": {"a": 6.903, "b": 4.157, "c": 9.313, "beta": 110.3}, "sites": [["Sr", "2e", 0.2033, 0.25, 0.4653], ["Sr", "2e", 0.2184, 0.25, 0.861], ["Sn", "2e", 0.7082, 0.25, 0.8243], ["Ge", "2e", 0.5356, 0.25, 0.2883], ["N", "2e", 0.8213, 0.25, 0.3351]], "relaxed_in": "r²SCAN+rVV10", "starting_structure": "a calculated one from the Alexandria database"}, "values": {"unscreened_plasma_energy_of_free_electrons_eV": 2.23, "least_unscreened_plasma_energy_over_polarisations_eV": 0.63, "polarisation_of_plasmon_and_onset": "in the direction in which the crystal conducts best", "lowest_plasmon_eV": 0.78, "interband_onset_eV": null, "width_of_clear_window_above_plasmon_eV": 0.0, "reflectance_percent": {"450 nm": 38, "550 nm": 36, "633 nm": 38, "650 nm": 38}, "permittivity_at_633_nm": {"ε1": 9.9, "ε2": 11}, "interband_ε2": {"0.5 eV": 1.4, "0.75 eV": 3.8, "1 eV": 5.9, "1.25 eV": 7.2, "1.5 eV": 5.3, "2 eV": 11, "3 eV": 10, "5 eV": 7.9}, "colour_CIELAB": {"L*": 67, "a*": 2, "b*": -2, "C*": 3}, "sunlight_absorbed_by_an_opaque_piece_percent": 64, "daylight_through_a_10_nm_film_percent": 38, "width_of_hyperbolic_range_eV": 0.42, "absorption_of_a_small_sphere_in_water_um2_per_um3": {"400 to 700 nm": 12, "700 to 1350 nm": 4.3}, "mean_interband_ε2_from_800_to_2500_nm": 5.1}, "ground_state": {"method": "r²SCAN+rVV10", "program": "dft", "energy_above_hull_meV_per_atom": 55, "magnetic_order": "none"}, "notes_on_the_results": {"notes": ["The free electrons' plasma energy is 2.23 eV (3.4 along b, 1.7 along a and 0.6 perpendicular to the ab plane). The plasmon is given for light polarised in the direction in which the crystal conducts best. With the transitions between bands, the lowest plasmon lies at 0.78 eV, where that polarisation's ε₁ rises through zero and ε₂, with the free electrons' part, is 4.2. With such a loss a zero counts only if its width is under a fifth of its energy, and this one's width is 0.14 eV, which depends on the assumed damping.", "Up to 8 eV, the mean ε₂ of the transitions between bands has local peaks of 7.4 at 1.2 eV, 11 at 2.1 eV and 9.0 at 4.4 eV. For light polarised in the direction in which the crystal conducts best, the ε₂ of the transitions between bands is already over 1 at 0.3 eV, the lowest energy that is looked at, so no onset is given. But it falls under 1 higher up. Counting only energies below 5 eV, it stays there longest from 0.34 eV, and that stretch ends at 0.71 eV. It is over 1 at the plasmon, so no clear window, in which it would stay under 1, opens there.", "At 633 nm, by axis, ε is 8.2 + 11i at 47° from c, 10 + 6.4i at 27° from a and 11 + 15i along b. Depending on the polarisation, the reflectance runs from 32 to 44%, a contrast of 12 points.", "Between 0.5 and 5 eV, a small sphere of it in water absorbs with its most prominent peak at 0.73 eV, where its cross-section for each volume is 7.4 μm² per μm³ and ε is −3.4 + 4.1i for the polarisation that absorbs most. By 5 eV that cross-section has risen further, to 54. The sphere's plasmon needs ε₁ near −3.5 and a small ε₂.", "From 0.3 eV, the lowest energy that is looked at, to 0.72 eV the crystal is hyperbolic: ε₁ is negative for one polarisation and positive for another, and in both larger in size than ε₂. The loss matters least at 0.48 eV, where ε is −34 + 10i along b and 10 + 2.6i at 42° from c. Its upper end is set by the negative ε₁, and just beyond it ε is −3.4 + 4.1i along b."]}, "run_times": {"this_property": ["r²SCAN+rVV10 single point with independent-particle optics (10 atoms, 240 k-points, 120-point k-mesh for the optics, 144 bands, k·p interpolation between the k-points): 33 s on 16 vCPUs (AMD EPYC)."]}}